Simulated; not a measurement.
{"formula": "Ni3AuAl2", "space_group": "P4/mmm", "property": "Bader charges", "method": {"name": "r²SCAN, with Bader's analysis of the density", "program": "our DFT code", "known_error": "In our tests on over 100 crystals, our DFT code's and VASP's mean charges of an element differed by 0.01 e in the median, and by about 0.3 e at most, in perchlorates, where our DFT code's match a calculation with all the electrons."}, "notes": ["Sites are numbered by element in the order of the structure's list, and are given only where an element's atoms differ by 0.05 e or more.", "A Bader charge is not an oxidation state: in a salt it's usually smaller, and in an alloy it also counts how the atoms share the space.", "Our own script averages the atoms' charges, and gives any maximum of the density on a bond between two like atoms of a non-metal or metalloid to those atoms.", "Electrons between the atoms, as in an electride, count as an atom's unless the density has a maximum there.", "The values leave out spin–orbit coupling."], "values": {"mean_charges_e": {"Ni": -1.15, "Au": -0.4, "Al": 1.92}, "charges_of_unlike_sites_e": {"Ni1": -1.67, "Ni2": -0.89}, "mean_basin_volumes_Å3": {"Ni": 15.3, "Au": 17.6, "Al": 5.6}}, "structure": {"cell": {"a": 2.881, "c": 8.992}, "sites": [["Ni", "1a", 0, 0, 0], ["Ni", "2g", 0, 0, 0.3059], ["Au", "1d", 0.5, 0.5, 0.5], ["Al", "2h", 0.5, 0.5, 0.1597]], "relaxed_in": "r²SCAN", "starting_structure": "a calculated one from the Alexandria database"}, "ground_state": {"method": "r²SCAN", "program": "our DFT code", "energy_above_hull_meV_per_atom": 45, "magnetic_order": "none"}, "run_times": {"this_property": ["Our DFT code, r²SCAN single point with Bader charges (6 atoms, 1,152 k-points): 22 s on 4 vCPUs (AMD EPYC)."]}}